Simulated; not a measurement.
{"formula": "La8RuGa2", "space_group": "C2/m", "property": "relaxed structure and formation energy", "method": {"name": "r²SCAN", "program": "dft", "known_error": "On alloys and other crystals with few anions or none in our tests, it missed measured formation enthalpies by 0.05 eV per atom and volumes by 1.5% on average. Its competing phases and elements may have used any of our builds. Put on one zero, their energies agreed within 0.13 meV per atom in nine of ten, but about one magnetic run in fifty ended in another state."}, "notes": ["The hull is built from a list of measured and predicted phases of these elements, in the same method. Most of those were relaxed by a learned potential and then loosely by DFT, which in a few left the potential's cell as it was.", "In our tests the cohesive energies of 22 transition metals missed by 0.4 eV per atom on average, and a compound carries its elements' errors in proportion.", "The states at the Fermi level are averaged over about 0.1 eV.", "A label such as La1 counts that element's sites, in the structure's order.", "The formation energy is relative to double hcp La, hcp Ru and α-Ga.", "Our list of phases has no other structure of this formula, so none was compared."], "structure": {"cell": {"a": 18.786, "b": 5.361, "c": 6.902, "beta": 109.96}, "sites": [["La", "4i", 0.0902, 0, 0.4116], ["La", "4i", 0.1541, 0, 0.9318], ["La", "4i", 0.2877, 0, 0.7357], ["La", "4i", 0.491, 0, 0.2123], ["Ru", "2a", 0, 0, 0], ["Ga", "4i", 0.323, 0, 0.3062]], "relaxed_in": "r²SCAN", "before_relaxation": {"source": "a calculated one from the Alexandria database", "space_group": "C2/m", "cell": {"a": 18.736, "b": 5.329, "c": 6.939, "beta": 108.38}, "sites": [["La", "4i", 0.0909, 0, 0.4207], ["La", "4i", 0.1544, 0, 0.9416], ["La", "4i", 0.289, 0, 0.7255], ["La", "4i", 0.4872, 0, 0.2103], ["Ru", "2a", 0, 0, 0], ["Ga", "4i", 0.3212, 0, 0.2967]]}}, "values": {"formation_energy_eV_per_atom": -0.33, "energy_above_hull_meV_per_atom": 53, "cohesive_energy_eV_per_atom": 4.28, "band_gap_eV": 0.0, "states_at_fermi_level_per_eV_per_atom": 0.75, "unenhanced_sommerfeld_coefficient_mJ_per_K2_per_mol_of_atoms": 1.77, "density_g_per_cm3": 6.87, "volume_Å3_per_atom": 29.7, "magnetic_order": "none", "dimensions_of_bonding": 3, "is_polar": false, "nearest_neighbours_Å": {"La–Ru": 2.77, "La–La": 3.06, "La–Ga": 3.25}, "neighbours": {"La1": "1 Ru at 2.77 Å, 8 La at 3.29 to 3.98 Å and 2 Ga at 3.39 Å", "La2": "1 Ru at 3.09 Å, 7 La at 3.23 to 3.89 Å and 3 Ga (2 at 3.25 and 1 at 3.34 Å)", "La3": "10 La at 3.23 to 4.10 Å and 4 Ga (1 at 3.25, 2 at 3.34 and 1 at 3.76 Å)", "La4": "8 La (3 at 3.06 to 3.29 and 5 at 3.71 to 4.10 Å), 2 Ru at 3.09 Å and 2 Ga at 3.43 and 3.91 Å", "Ru": "8 La (2 at 2.77 and 6 at 3.09 Å) [distorted cube]", "Ga": "11 La at 3.25 to 3.91 Å"}, "lowest_mixture_of_other_formulas": [{"formula": "La4Ru", "space_group": "I4_1/amd", "share_of_atoms": 0.455, "formation_energy_eV_per_atom": -0.244, "structure_is_from": "Alexandria"}, {"formula": "La5Ga3", "space_group": "P4/ncc", "share_of_atoms": 0.364, "formation_energy_eV_per_atom": -0.557, "structure_is_from": "the Materials Project"}, {"formula": "La3Ga", "space_group": "P2_1/c", "share_of_atoms": 0.182, "formation_energy_eV_per_atom": -0.38, "structure_is_from": "our own calculations"}], "energy_above_that_mixture_meV_per_atom": 53}, "notes_on_the_results": {"notes": ["DFT reaches this structure both by itself and after a learned potential has taken the relaxation's first steps. No distortion of lower symmetry was looked for, except any that an order of spins or orbitals brings, so the crystal may be unstable against one.", "No lower state came from starting with parallel or opposed spins. The first, coarse run had moments, which died in the relaxation."]}, "run_times": {"relaxation_and_ground_state": ["The learned potential PET-MAD, first guess at the structure, which DFT may not use (11 atoms): 13 s on 4 vCPUs (AMD EPYC).", "r²SCAN single point, 3 runs (11 atoms): from 21 s (135 k-points, light settings) to 45 s (36 k-points, spin-polarised) on 4 vCPUs (AMD EPYC), summing to 1.8 min.", "r²SCAN single point, 10 runs (11 atoms): from 15 s to 27 s (both of those: 135 k-points, spin-polarised, light settings) on 16 vCPUs, summing to 3.4 min.", "r²SCAN relaxation, 3 runs (11 atoms): from 14 s (48 k-points, 6 steps) to 87 s (144 k-points, spin-polarised, 11 steps) on 16 vCPUs (AMD EPYC), summing to 3.0 min.", "r²SCAN single point with band energies (11 atoms, 144 k-points, bands at 180 k-points): 27 s on 16 vCPUs (AMD EPYC).", "Together these used 2.0 vCPU-hours."]}}